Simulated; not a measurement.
{"formula": "In2SiF8", "space_group": "C2/m", "property": "effective masses", "method": {"name": "r²SCAN+rVV10 without spin–orbit coupling or phonons, as the bare bands' conductivity masses, averaged over each edge's carriers at 300 K", "program": "The DFT code and BoltzTraP2 26.3.1", "known_error": "In our tests against HSE06 with spin–orbit coupling, r²SCAN's mean masses were 8% off for the electrons of 12 semiconductors and 13% off for the holes of nine, which were mostly too light."}, "notes": ["A carrier's mass is the harmonic mean over directions.", "The distance to the next band is the least at one k-point, among the states within 0.1 eV of the edge.", "Values are capped at 50 mₑ. A heavier mass is only rough, and the interpolation's noise can make it far too light.", "Coordinates of k are in the reciprocal axes of the conventional cell.", "The remaining notes are on the crystal's structure and ground state.", "The gap of a halide in r²SCAN+rVV10 is typically 25 to 35% too narrow, by our tests."], "values": {"electron_mass_mₑ": 0.73, "electron_masses_by_direction_mₑ": {"along a": 0.37, "along b": 0.71, "normal to the ab plane": "over 50"}, "electron_density_of_states_mass_mₑ": 1.8, "effective_density_of_conduction_states_at_300_K_per_cm3": 6.3e+19, "conduction_bottom_at": "zone-boundary point k = (1, 0, 0)", "distance_to_the_next_conduction_band_eV": 4.11, "hole_mass_mₑ": 1.9, "hole_masses_by_direction_mₑ": {"along c": 0.85, "along b": 2.5, "normal to the bc plane": 32}, "hole_density_of_states_mass_mₑ": 4.9, "effective_density_of_valence_states_at_300_K_per_cm3": 2.7e+20, "valence_top_at": "near k = (0.08, 0.53, −0.5)", "distance_to_the_next_valence_band_eV": 2.24}, "structure": {"cell": {"a": 10.659, "b": 4.746, "c": 6.274, "beta": 94.14}, "sites": [["In", "4i", 0.1226, 0, 0.48], ["Si", "2a", 0, 0, 0], ["F", "4i", 0.1287, 0, 0.848], ["F", "4i", 0.3122, 0, 0.4648], ["F", "8j", 0.0715, 0.2428, 0.1621]], "relaxed_in": "r²SCAN+rVV10", "starting_structure": "a calculated one from the Alexandria database"}, "ground_state": {"method": "r²SCAN+rVV10", "program": "dft", "energy_above_hull_meV_per_atom": 82, "magnetic_order": "none"}, "notes_on_the_results": {"notes": ["Electrons, whose edge lies at the zone-boundary point k = (1, 0, 0): 0.37 mₑ along a, 0.71 along b and 110 normal to the ab plane, with a harmonic mean of 0.73. Their density-of-states mass, with all bands and valleys, is 1.84 mₑ. At the edge's own wavevector, the next band lies 4.50 eV higher. Among the states within 0.1 eV of the edge, that vertical distance falls to about 4.11 eV."]}, "run_times": {"this_property": ["r²SCAN+rVV10 single point with band energies, 5 runs (11 atoms, 60 k-points): from 6 s (bands at 112 k-points) to 11 s (bands at 320 k-points) on 16 vCPUs (AMD EPYC), summing to 43 s.", "r²SCAN+rVV10 single point with band energies (11 atoms, 60 k-points, bands at 1 k-point): 7 s on 4 vCPUs (AMD EPYC).", "BoltzTraP2, band interpolation and Boltzmann transport (11 atoms, 2 bands, 624 irreducible k-points): 5 s on 4 vCPUs (AMD EPYC).", "Together these used 12 vCPU-minutes."]}}